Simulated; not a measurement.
{"formula": "Mg2RuZn", "space_group": "Imm2", "property": "Bader charges", "method": {"name": "r²SCAN, with Bader's analysis of the density", "program": "our DFT code", "known_error": "In our tests on over 100 crystals, our DFT code's and VASP's mean charges of an element differed by 0.01 e in the median, and by about 0.3 e at most, in perchlorates, where our DFT code's match a calculation with all the electrons."}, "notes": ["A Bader charge is not an oxidation state: in a salt it's usually smaller, and in an alloy it also counts how the atoms share the space.", "Our own script averages the atoms' charges, and gives any maximum of the density on a bond between two like atoms of a non-metal or metalloid to those atoms.", "Electrons between the atoms, as in an electride, count as an atom's unless the density has a maximum there."], "values": {"mean_charges_e": {"Mg": 1.54, "Ru": -2.26, "Zn": -0.82}, "mean_basin_volumes_Å3": {"Mg": 5.8, "Ru": 30.6, "Zn": 20.6}}, "structure": {"cell": {"a": 3.452, "b": 4.191, "c": 8.669}, "sites": [["Mg", "2a", 0, 0, 0], ["Mg", "2b", 0, 0.5, 0.2316], ["Ru", "2a", 0, 0, 0.4805], ["Zn", "2b", 0, 0.5, 0.7555]], "relaxed_in": "r²SCAN", "starting_structure": "a calculated one from the Alexandria database"}, "ground_state": {"method": "r²SCAN", "program": "our DFT code", "energy_above_hull_meV_per_atom": 104, "magnetic_order": "none"}, "run_times": {"this_property": ["Our DFT code, r²SCAN single point with Bader charges (4 atoms, 3,456 k-points): 42 s on 4 vCPUs (AMD EPYC)."]}}